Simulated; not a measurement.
{"material": "amorphous SiO₂/largely crystalline HfO₂ with an oxide layer of 75% Ba and 25% Y", "family": "dipole layers between amorphous silica and largely crystalline hafnia", "design": {"dopant": "Ba", "codopant": "Y", "share": 25}, "added_cations_1e14_per_cm2": {"Ba": 5.44, "Y": 1.81}, "method": "Learned potentials made this structure. NEP89 quenched the two films, and PET-MAD relaxed them, and then, with every mass set to 25 u, melted the middle of the stack at 5000 K, held it at 3200 K for 4.5 ps, cooled it to 1400 K in 9 ps and then to 100 K, and relaxed it. r²SCAN at 500 eV (PAW, Γ point, dipole correction) then relaxed it for up to 12 steps, towards 0.12 eV/Å. Atoms tagged 0 stayed where the potentials put them, and those tagged 2 moved as one body. The undoped stacks' and crystalline oxides' values were calculated beforehand in the DFT code, with the same PAW files. A threshold shift is the vacuum step of a blank, which is the same stack with a layer of HfO₂, less this stack's.", "check_against_measurements": "This method missed its check: for six elements, differences between mean shifts were 0.32 V off, where 0.25 was allowed and predicting no change gives 0.44. That supports a large change's direction, and not its size. The other quantities are unchecked. No measured shift was compared for Ba. Measured with Y alone, in other stacks: −0.14 V for 0.1 nm of its oxide, and −0.22 V for 0.7 nm (Zheng et al., IEEE Transactions on Electron Devices, 2022).", "limits": "There is no silicon channel, gate metal or fixed charge, and the layer was put at the interface by hand. The potentials have no explicit long-range electrostatics. PET-MAD's energies favour large dipoles more than r²SCAN's do, so it probably exaggerates differences between layers. The slab's free faces can set its gap. The melt's height is fixed by an assumed volume for each oxide, which the added thickness mostly repeats.", "note": "This is one small glass. Its step scatters from glass to glass by 0.6 to 1.2 V, depending on the layer, so only the mean of many is a prediction. A state's shares are as the DFT code divides it among the atoms, and another division would give other shares.", "zero_of_the_shifts": "The blank only adds HfO₂ to HfO₂, which should shift nothing, yet its vacuum step lies 0.26 ± 0.05 V from that of the stack with no layer, for an unknown cause. So the zero of these shifts is unsure by about that much, and those from the blank were mostly more negative than the measured ones.", "threshold_shift_of_all_cells_V": {"mean": -1.22, "standard_error": 0.086, "cells": 128, "mean_from_the_stack_with_no_layer": -0.955}, "r2SCAN": {"vacuum_step_hafnia_less_silica_eV": -1.602, "slab_gap_eV": 3.163, "highest_filled_state_shares": {"O": 0.96, "Si": 0.03, "Hf": 0.0, "Ba": 0.02, "Y": 0.0}, "lowest_empty_state_shares": {"O": 0.4, "Si": 0.0, "Hf": 0.6, "Ba": 0.0, "Y": 0.0}, "threshold_shift_V": -0.239, "largest_force_left_eV_per_angstrom": 0.105, "dopants": {"Ba": {"effective_coordination_number": 5.5, "oxygen_bond_angstrom": 2.69, "share_of_its_oxygens_on_Si": 0.69, "share_of_its_oxygens_on_Hf": 0.38}, "Y": {"effective_coordination_number": 4.35, "oxygen_bond_angstrom": 2.228, "share_of_its_oxygens_on_Si": 0.22, "share_of_its_oxygens_on_Hf": 0.78}}, "Si_O_Si_bridges": 42, "oxygens_on_one_Si": 12, "O_O_bonds": 0}, "structure_from_the_learned_potentials": {"cell_angstrom": [10.5, 10.5, 30.0], "elements": "O Si O Si O O Si Si O Si O Si O O O O Si O O O O Si Si O O O Si O O O O O Si O O O O Si O O O O Si O O Si Si Si O O O Si O O Si O O O O O O Si Si O O O O O Si Si Si Si O Hf O O Hf O O O Hf Hf O O O Hf O Hf O Hf O O Hf O O O O Hf O O O O O Hf Hf O O Hf Hf O O Hf Hf O Hf O O Hf O O O O O O O O Hf O Hf O Hf O O O O O O Hf O O O Hf Hf Hf O O O Ba Ba Ba Y O Ba Ba Y Ba O O O O O", "tags": "00111000011111000101011110011001010101110110101111110011011000000000001111222222211212111121222212111111212122222222212111122221112212121111211111111111111111111", "positions_angstrom": [[10.264, 2.8, 5.601], [2.263, 7.018, 7.146], [4.815, 5.348, 12.761], [2.066, 6.684, 17.215], [3.406, 8.491, 11.034], [3.798, 2.827, 8.391], [10.419, 5.594, 7.641], [8.931, 3.667, 6.11], [3.517, 6.931, 6.143], [2.978, 9.165, 12.504], [4.408, 1.12, 10.163], [3.57, 2.47, 9.952], [7.636, 3.864, 11.263], [6.025, 9.925, 11.231], [2.628, 7.058, 8.726], [5.298, 7.05, 7.967], [6.586, 6.3, 8.559], [0.663, 2.009, 12.688], [7.691, 7.498, 8.624], [8.914, 6.286, 10.639], [1.378, 5.684, 6.963], [9.765, 2.15, 13.555], [5.775, 10.336, 12.855], [9.385, 2.372, 10.095], [0.323, 0.051, 11.055], [4.754, 1.205, 6.449], [3.985, 2.627, 6.786], [7.003, 1.515, 10.129], [8.535, 1.694, 12.457], [5.816, 10.239, 8.42], [1.142, 0.468, 6.232], [4.408, 9.403, 13.281], [9.658, 3.0, 8.672], [2.546, 0.268, 12.29], [2.437, 2.69, 6.238], [2.497, 4.149, 13.034], [10.167, 6.987, 8.418], [7.561, 5.514, 11.231], [4.023, 3.707, 10.854], [9.834, 1.012, 14.721], [7.506, 3.908, 5.324], [1.006, 7.989, 10.519], [5.825, 0.393, 9.952], [3.308, 9.922, 7.542], [8.202, 8.179, 17.558], [5.055, 7.336, 6.379], [0.351, 9.367, 9.966], [9.029, 7.401, 9.474], [6.417, 5.804, 10.089], [0.733, 6.15, 16.456], [9.288, 8.929, 9.949], [3.534, 4.799, 12.001], [1.452, 8.335, 6.638], [1.031, 9.946, 8.638], [2.504, 7.327, 10.332], [2.043, 2.059, 10.387], [5.306, 8.948, 6.156], [2.648, 5.95, 11.144], [7.484, 6.013, 12.717], [5.923, 6.235, 5.514], [10.247, 4.506, 8.824], [1.723, 9.815, 7.216], [6.281, 4.722, 6.085], [6.855, 5.044, 7.574], [4.933, 3.802, 6.157], [8.547, 2.899, 7.493], [9.44, 5.187, 6.42], [0.447, 2.175, 8.086], [0.943, 2.064, 6.517], [4.836, 10.209, 7.114], [1.407, 1.152, 11.548], [8.069, 2.321, 11.019], [7.299, 2.24, 20.531], [9.211, 6.212, 20.455], [0.633, 6.384, 24.613], [0.628, 8.826, 24.674], [9.382, 2.438, 24.252], [2.379, 6.433, 22.654], [4.128, 6.383, 24.611], [2.38, 1.186, 22.67], [2.379, 7.679, 24.243], [5.758, 2.163, 17.018], [4.922, 3.778, 15.98], [9.379, 9.158, 22.861], [6.972, 5.868, 16.3], [5.882, 2.438, 24.252], [2.034, 3.398, 19.864], [5.847, 0.608, 20.465], [7.617, 4.94, 21.015], [2.542, 5.649, 20.486], [5.876, 6.437, 22.653], [9.816, 2.754, 19.315], [0.632, 5.02, 23.136], [2.38, 3.904, 22.855], [7.631, 8.826, 24.676], [0.63, 3.582, 24.67], [5.779, 3.801, 18.422], [9.38, 7.682, 24.244], [7.764, 10.32, 21.019], [3.282, 7.516, 20.313], [5.517, 6.356, 18.918], [4.381, 5.078, 21.037], [4.571, 2.335, 20.535], [9.25, 1.307, 20.489], [4.13, 10.272, 23.152], [7.573, 7.431, 20.584], [9.383, 6.434, 22.657], [8.888, 6.595, 16.665], [7.631, 10.274, 23.154], [5.882, 3.908, 22.857], [7.631, 1.14, 24.629], [2.38, 2.435, 24.252], [0.63, 10.272, 23.153], [9.384, 3.904, 22.853], [7.633, 5.02, 23.133], [0.633, 1.138, 24.629], [4.128, 8.824, 24.672], [8.16, 8.97, 19.353], [4.131, 1.138, 24.628], [4.542, 0.945, 16.138], [2.129, 5.617, 18.522], [3.602, 6.501, 16.576], [9.15, 0.198, 18.777], [5.881, 9.162, 22.865], [7.634, 3.583, 24.667], [5.881, 1.19, 22.67], [5.879, 7.68, 24.243], [0.557, 3.022, 16.901], [5.487, 7.332, 20.547], [0.628, 0.318, 20.978], [4.13, 5.02, 23.135], [2.379, 9.158, 22.861], [4.026, 10.406, 21.1], [9.381, 1.184, 22.671], [9.965, 8.069, 19.916], [7.628, 6.385, 24.607], [5.888, 0.864, 18.531], [2.658, 1.554, 20.505], [0.576, 5.397, 20.967], [7.562, 2.231, 16.32], [4.129, 3.581, 24.668], [6.035, 3.774, 20.378], [5.268, 5.365, 17.154], [0.565, 4.059, 18.495], [9.183, 7.24, 14.918], [9.497, 3.634, 14.03], [9.497, 5.496, 18.551], [6.782, 3.639, 13.928], [4.311, 9.446, 17.48], [5.809, 7.247, 14.036], [9.472, 1.572, 16.872], [1.88, 8.341, 13.29], [9.357, 9.226, 13.33], [0.646, 5.781, 13.702], [1.558, 9.037, 19.76], [3.166, 2.07, 14.371], [5.938, 9.07, 19.658], [2.474, 0.358, 18.985], [1.925, 8.191, 17.779], [6.929, 9.56, 13.656], [5.503, 1.384, 13.124]]}, "structure_after_r2SCAN": {"cell_angstrom": [10.5, 10.5, 30.0], "elements": "O Si O Si O O Si Si O Si O Si O O O O Si O O O O Si Si O O O Si O O O O O Si O O O O Si O O O O Si O O Si Si Si O O O Si O O Si O O O O O O Si Si O O O O O Si Si Si Si O Hf O O Hf O O O Hf Hf O O O Hf O Hf O Hf O O Hf O O O O Hf O O O O O Hf Hf O O Hf Hf O O Hf Hf O Hf O O Hf O O O O O O O O Hf O Hf O Hf O O O O O O Hf O O O Hf Hf Hf O O O Ba Ba Ba Y O Ba Ba Y Ba O O O O O", "tags": "00111000011111000101011110011001010101110110101111110011011000000000001111222222211212111121222212111111212122222222212111122221112212121111211111111111111111111", "positions_angstrom": [[10.264, 2.8, 5.601], [2.263, 7.018, 7.146], [4.787, 5.377, 12.774], [1.864, 6.528, 17.126], [3.376, 8.534, 11.01], [3.798, 2.827, 8.391], [10.419, 5.594, 7.641], [8.931, 3.667, 6.11], [3.517, 6.931, 6.143], [2.961, 9.18, 12.498], [4.406, 1.139, 10.166], [3.563, 2.488, 9.954], [7.636, 3.841, 11.207], [5.993, 9.916, 11.222], [2.628, 7.058, 8.726], [5.298, 7.05, 7.967], [6.586, 6.3, 8.559], [0.632, 2.011, 12.673], [7.691, 7.498, 8.624], [8.914, 6.275, 10.627], [1.378, 5.684, 6.963], [9.726, 2.126, 13.53], [5.739, 10.331, 12.844], [9.396, 2.352, 10.088], [0.32, 0.053, 11.044], [4.754, 1.205, 6.449], [3.985, 2.627, 6.786], [7.005, 1.489, 10.105], [8.512, 1.666, 12.429], [5.816, 10.239, 8.42], [1.142, 0.468, 6.232], [4.394, 9.377, 13.268], [9.658, 3.0, 8.672], [2.54, 0.288, 12.286], [2.437, 2.69, 6.238], [2.432, 4.204, 13.013], [10.167, 6.987, 8.418], [7.563, 5.486, 11.205], [3.998, 3.727, 10.864], [9.791, 0.964, 14.671], [7.506, 3.908, 5.324], [0.986, 7.986, 10.51], [5.808, 0.388, 9.948], [3.308, 9.922, 7.542], [8.033, 7.983, 17.468], [5.055, 7.336, 6.379], [0.343, 9.37, 9.958], [9.03, 7.4, 9.469], [6.411, 5.8, 10.086], [0.537, 6.077, 16.309], [9.28, 8.93, 9.947], [3.509, 4.832, 12.006], [1.452, 8.335, 6.638], [1.031, 9.946, 8.638], [2.495, 7.351, 10.322], [2.035, 2.073, 10.386], [5.306, 8.948, 6.156], [2.644, 5.983, 11.141], [7.493, 5.947, 12.699], [5.923, 6.235, 5.514], [10.247, 4.506, 8.824], [1.723, 9.815, 7.216], [6.281, 4.722, 6.085], [6.855, 5.044, 7.574], [4.933, 3.802, 6.157], [8.547, 2.899, 7.493], [9.44, 5.187, 6.42], [0.447, 2.175, 8.086], [0.943, 2.064, 6.517], [4.836, 10.209, 7.114], [1.397, 1.159, 11.538], [8.066, 2.297, 10.989], [7.08, 2.044, 20.434], [8.995, 6.032, 20.358], [0.41, 6.186, 24.514], [0.405, 8.627, 24.576], [9.16, 2.239, 24.153], [2.156, 6.235, 22.556], [3.905, 6.184, 24.513], [2.157, 0.987, 22.572], [2.156, 7.481, 24.145], [5.627, 1.981, 16.911], [4.802, 3.606, 15.869], [9.156, 8.96, 22.762], [6.836, 5.693, 16.217], [5.659, 2.239, 24.153], [1.867, 3.236, 19.785], [5.624, 0.406, 20.352], [7.396, 4.752, 20.917], [2.328, 5.446, 20.396], [5.653, 6.239, 22.555], [9.607, 2.571, 19.276], [0.409, 4.822, 23.037], [2.157, 3.705, 22.756], [7.408, 8.627, 24.578], [0.407, 3.384, 24.572], [5.575, 3.598, 18.313], [9.157, 7.483, 24.146], [7.54, 10.117, 20.925], [3.086, 7.314, 20.216], [5.344, 6.122, 18.844], [4.162, 4.876, 20.94], [4.357, 2.137, 20.435], [9.019, 1.105, 20.403], [3.907, 10.074, 23.054], [7.364, 7.246, 20.488], [9.16, 6.235, 22.559], [8.773, 6.444, 16.537], [7.408, 10.075, 23.056], [5.658, 3.71, 22.758], [7.408, 0.942, 24.53], [2.158, 2.237, 24.154], [0.407, 10.074, 23.054], [9.161, 3.705, 22.754], [7.41, 4.821, 23.035], [0.41, 0.94, 24.53], [3.905, 8.626, 24.574], [7.953, 8.775, 19.251], [3.908, 0.94, 24.529], [4.39, 0.793, 16.029], [1.845, 5.484, 18.444], [3.413, 6.312, 16.545], [8.949, 0.01, 18.695], [5.658, 8.964, 22.766], [7.411, 3.384, 24.568], [5.658, 0.991, 22.572], [5.656, 7.482, 24.145], [0.396, 2.876, 16.876], [5.278, 7.138, 20.441], [0.424, 0.126, 20.89], [3.907, 4.821, 23.037], [2.156, 8.96, 22.763], [3.792, 10.204, 20.996], [9.158, 0.986, 22.573], [9.759, 7.89, 19.836], [7.405, 6.187, 24.508], [5.697, 0.683, 18.43], [2.441, 1.364, 20.41], [0.348, 5.18, 20.873], [7.447, 2.052, 16.243], [3.906, 3.382, 24.57], [5.817, 3.579, 20.27], [5.117, 5.182, 17.052], [0.349, 3.882, 18.477], [8.975, 7.211, 14.829], [9.443, 3.604, 14.008], [9.306, 5.326, 18.464], [6.701, 3.593, 13.878], [4.075, 9.289, 17.334], [5.917, 7.254, 14.039], [9.348, 1.393, 16.82], [1.837, 8.376, 13.269], [9.36, 9.231, 13.278], [0.486, 5.76, 13.497], [1.362, 8.851, 19.677], [3.062, 2.104, 14.353], [5.717, 8.871, 19.535], [2.25, 0.193, 18.879], [1.724, 8.042, 17.685], [6.924, 9.597, 13.64], [5.443, 1.377, 13.099]]}, "run_times": ["melt and quench of 2 cells with the learned potential PET-MAD, 64 runs (161 atoms): 1,936 to 6,638 s each on 4 vCPUs (AMD EPYC, Intel Xeon).", "r²SCAN relaxation, 128 runs (161 atoms): 107 to 960 s each on 16 vCPUs (AMD EPYC, Intel Xeon).", "HSE06 single point, 4 runs (161 atoms): 423 to 945 s each on 16 vCPUs (AMD EPYC, Intel Xeon)."]}